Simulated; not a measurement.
{"formula": "YMgPt2Al2", "space_group": "P-3m1", "property": "Bader charges", "method": {"name": "r²SCAN, with Bader's analysis of the density", "program": "our DFT code", "known_error": "In our tests on over 100 crystals, our DFT code's and VASP's mean charges of an element differed by 0.01 e in the median, and by about 0.3 e at most, in perchlorates, where our DFT code's match a calculation with all the electrons."}, "notes": ["A Bader charge is not an oxidation state: in a salt it's usually smaller, and in an alloy it also counts how the atoms share the space.", "Our own script averages the atoms' charges, and gives any maximum of the density on a bond between two like atoms of a non-metal or metalloid to those atoms.", "Electrons between the atoms, as in an electride, count as an atom's unless the density has a maximum there.", "The values leave out spin–orbit coupling."], "structure": {"cell": {"a": 4.378, "c": 6.598}, "sites": [["Y", "1a", 0, 0, 0], ["Mg", "1b", 0, 0, 0.5], ["Pt", "2d", "1/3", "2/3", 0.2828], ["Al", "2d", "1/3", "2/3", 0.6913]], "relaxed_in": "r²SCAN", "starting_structure": "a calculated one from the Alexandria database"}, "values": {"mean_charges_e": {"Y": 1.81, "Mg": 1.6, "Pt": -3.29, "Al": 1.58}, "mean_basin_volumes_Å3": {"Y": 15.4, "Mg": 5.4, "Pt": 35.4, "Al": 9.0}}, "ground_state": {"method": "r²SCAN", "program": "our DFT code", "energy_above_hull_meV_per_atom": 32, "magnetic_order": "none"}, "run_times": {"this_property": ["Our DFT code, r²SCAN single point with Bader charges (6 atoms, 972 k-points): 16 s on 4 vCPUs (AMD EPYC)."]}}